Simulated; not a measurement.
{"formula": "RbHTeOF4", "space_group": "C2/c", "property": "band gap", "method": {"name": "HSE06, without phonons or spin–orbit coupling, but for the values that name the coupling", "program": "dft"}, "notes": ["HSE06's band edges were sought on its k-mesh, at points where the ground state's bands lie at or near their edges, and where its own levels pointed to a narrower gap. So a place that symmetry doesn't fix is usually taken from those bands, and is only rough.", "The change that spin–orbit coupling makes to the gap is from HSE06 made self-consistent with it.", "Coordinates of k are in the reciprocal axes of the conventional cell."], "structure": {"cell": {"a": 15.815, "b": 4.864, "c": 13.723, "beta": 93.59}, "sites": [["Rb", "8f", 0.1499, 0.1062, 0.3694], ["H", "8f", 0.1814, 0.1399, 0.1274], ["Te", "8f", 0.0876, 0.4673, 0.6227], ["O", "8f", 0.1872, 0.3241, 0.1565], ["F", "8f", 0.0287, 0.1812, 0.1468], ["F", "8f", 0.1008, 0.3785, 0.7657], ["F", "8f", 0.1006, 0.3921, 0.9862], ["F", "8f", 0.1786, 0.1822, 0.5896]], "relaxed_in": "r²SCAN", "starting_structure": "a calculated one from the Materials Project"}, "values": {"band_gap_eV": 6.6, "gap_type": "indirect", "valence_top_at": "near k = (0.52, 0.5, −0.17)", "conduction_bottom_at": "zone-boundary point k = (1, 0, −0.5)", "least_direct_gap_eV": 6.83, "least_direct_gap_at": "near k = (0.52, 0.5, −0.17)", "band_gap_with_spin_orbit_eV": 6.53, "least_direct_gap_with_spin_orbit_eV": 6.73}, "ground_state": {"method": "r²SCAN", "program": "dft", "energy_above_hull_meV_per_atom": 0, "band_gap_eV": 5.67, "band_gap_with_spin_orbit_eV": 5.6, "magnetic_order": "none"}, "notes_on_the_results": {"notes": ["The remaining notes are on the crystal's structure and ground state.", "The crystal's relaxation began in space group Cc with 32 atoms in the primitive cell, and ended within 0.03 Å of the higher symmetry of space group C2/c."], "on_the_method": {"known_error": "In our tests on 19 crystals other than halides to which it gave over 6 eV, HSE06 missed the measured gap, mostly an edge of absorption, by 0.65 eV on average, and was usually too narrow."}}, "run_times": {"this_property": ["HSE06 single point with band energies, 2 runs (32 atoms, 15 k-points): 69 s (bands at 3 k-points) and 1.7 min (bands at 8 k-points) on 16 vCPUs (AMD EPYC).", "HSE06+SOC single point with band energies (32 atoms, 15 k-points, bands at 3 k-points): 21 min on 8 vCPUs (AMD EPYC).", "Together these used 3.6 vCPU-hours."]}}